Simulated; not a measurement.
{"formula": "Mo2CoNi6", "space_group": "C2/m", "property": "electric field gradients and quadrupole couplings", "method": {"name": "r²SCAN", "program": "our DFT code", "known_error": "In our tests on 74 crystals, none a known magnet or with a U, 83 quadrupole couplings lay typically 10% from the measured ones, but small ones can be far off, and in four salts with nearly degenerate d orbitals Fe's Mössbauer splittings were mostly 1.6 to 3 times too large."}, "notes": ["The gradients are for atoms at rest. Vzz is the tensor's principal value of largest size. A coupling is the size of eQVzz/h, for the isotope's tabulated quadrupole moment Q (Stone, IAEA, INDC(NDS)-0833, 2021). A site's number counts its element's sites in the structure's order.", "The gradients are those of the magnetic state, whose order, uneven filling of the orbitals or slight distortion can give a site a gradient or an asymmetry that the structure's symmetry forbids. Where it makes a site's atoms differ, the largest is given. An NQR line leaves out the hyperfine field of that order, which would split it.", "The remaining notes are on the crystal's structure and ground state.", "r²SCAN puts the magnetic metals Cr, Fe and Co too low in energy beside many of their compounds, so one that has been made can seem unstable, most of all where that element is among its competing phases.", "r²SCAN can give a metal moments that are too large, or that the real one lacks, and can choose the wrong order."], "caution": "Some of these results are doubtful; see the notes after them.", "structure": {"cell": {"a": 10.767, "b": 3.599, "c": 5.659, "beta": 108.78}, "sites": [["Mo", "4i", 0.4408, 0, 0.6733], ["Co", "2a", 0, 0, 0], ["Ni", "4i", 0.1103, 0, 0.6707], ["Ni", "4i", 0.2229, 0, 0.3316], ["Ni", "4i", 0.3322, 0, 0.001]], "relaxed_in": "r²SCAN", "starting_structure": "a calculated one from the Alexandria database"}, "values": {"sites": {"Mo": {"Vzz_1e21_V_per_m2": 1.1, "asymmetry": 0.56, "isotope": "95Mo", "quadrupole_coupling_size_MHz": 0.584, "highest_NQR_line_MHz": 0.166}, "Co": {"Vzz_1e21_V_per_m2": -2.76, "asymmetry": 0.06, "Vzz_axis": "at 67° to its shortest bond (to Ni)", "isotope": "59Co", "quadrupole_coupling_size_MHz": 28.0, "highest_NQR_line_MHz": 6.0}, "Ni1": {"Vzz_1e21_V_per_m2": -1.3, "asymmetry": 0.93, "isotope": "61Ni", "quadrupole_coupling_size_MHz": 5.09, "highest_NQR_line_MHz": 2.89}, "Ni2": {"Vzz_1e21_V_per_m2": -1.84, "asymmetry": 0.61, "isotope": "61Ni", "quadrupole_coupling_size_MHz": 7.22, "highest_NQR_line_MHz": 3.83}, "Ni3": {"Vzz_1e21_V_per_m2": -0.95, "asymmetry": 0.6, "isotope": "61Ni", "quadrupole_coupling_size_MHz": 3.7, "highest_NQR_line_MHz": 1.96}}}, "ground_state": {"method": "r²SCAN", "program": "our DFT code", "energy_above_hull_meV_per_atom": 97, "magnetic_order": "antiferromagnetic", "kind_of_order_is_decided_in_this_method": false}, "notes_on_the_results": {"notes": ["By Löwdin's projections, Co's d orbitals hold 7.80 electrons, and dxy + dx²−y² − (dxz + dyz)/2 − dz² is −0.09, with z along the axis of Vzz. These counts move charge from anions to cations, so they compare only between sites with like neighbours, and to about 0.03 electron. A positive imbalance makes Vzz more positive, but uneven p orbitals, which aren't counted, often outweigh it.", "The gradient at Ni1, Ni2 and Ni3 is less sure than the known error says. In our repeats of gradients over 0.3 × 10²¹ V/m² that passed our other checks, our DFT code's and VASP's sizes differed by over a quarter at 17 of 48 sites of Ni and 12 of 44 of Ir, against 4% of all others.", "At Mo, Ni1, Ni2 and Ni3, a coarser mesh of k-points may change the gradient by up to a quarter, or by 0.04 × 10²¹ V/m² where it is small.", "Where the asymmetry is near 1, Vzz's sign and axis say little.", "The remaining notes are on the crystal's structure and ground state.", "The magnetic order is undecided, since the lowest states are too close to rank with confidence."]}, "run_times": {"this_property": ["Our DFT code, r²SCAN single point with electric field gradients, 2 runs (18 atoms, spin-polarised): 2.3 min (432 k-points) and 3.7 min (880 k-points) on 16 vCPUs (AMD EPYC).", "Our DFT code, r²SCAN single point (18 atoms, 480 k-points, spin-polarised): 2.6 min on 16 vCPUs (AMD EPYC).", "Together these used 2.3 vCPU-hours."]}}